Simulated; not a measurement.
{"formula": "CsLa3F10", "space_group": "Fm-3m", "property": "band gap", "method": {"name": "HSE06, without phonons or spin–orbit coupling, but for the values that name the coupling", "program": "dft"}, "structure": {"cell": {"a": 12.403}, "sites": [["Cs", "8c", 0.25, 0.25, 0.25], ["La", "24e", 0.2602, 0, 0], ["F", "32f", 0.3903, 0.3903, 0.3903], ["F", "48h", 0, 0.1652, 0.1652]], "relaxed_in": "r²SCAN", "starting_structure": "a calculated one from the Alexandria database"}, "values": {"band_gap_eV": 8.89, "gap_type": "indirect, but nearly direct", "valence_top_at": "X", "conduction_bottom_at": "Γ", "least_direct_gap_eV": 8.92, "least_direct_gap_at": "Γ", "band_gap_with_spin_orbit_eV": 8.87}, "ground_state": {"method": "r²SCAN", "program": "dft", "energy_above_hull_meV_per_atom": 12, "band_gap_eV": 7.13, "magnetic_order": "none"}, "notes_on_the_results": {"notes": ["The gap with spin–orbit coupling is HSE06's, less the 0.02 eV that the coupling takes from the gap in r²SCAN on this structure."], "on_the_method": {"known_error": "In our tests on 19 halides to which it gave over 6 eV, HSE06 was 2 eV narrower than the measured gap on average."}}, "run_times": {"this_property": ["HSE06 single point with band energies (28 atoms, 16 k-points, bands at 2 k-points): 29 s on 16 vCPUs (Intel Xeon).", "r²SCAN+SOC single point with band energies (28 atoms, 3×3×3 k-mesh, with a search for the band edges over many further k-points): 30 s on 16 vCPUs (Intel Xeon).", "Together these used 16 vCPU-minutes.", "Of these, the runs added for a study of the band edges with spin–orbit coupling (methods run: r²SCAN+SOC) used 8.0 vCPU-minutes.", "A calculation may also rest on runs that weren't added for it."]}}